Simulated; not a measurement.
{"formula": "C10H16FeN6O2", "space_group": "Cc", "property": "orbital make-up of the electronic states", "method": {"name": "r²SCAN+rVV10, with Löwdin's projections of the states", "program": "our DFT code", "known_error": "In our tests on 61 crystals, our DFT code and VASP agreed within 0.05 eV on a centre and 1 point on a share nine times in ten, but another choice of orbitals often changes a share by 10 to 60% of itself, and typically moves a centre by 0.1 eV, or by 0.3 for an early metal's d and 0.7 for a metal's p."}, "notes": ["Our DFT code projects the states on free atoms' orbitals, made orthogonal by Löwdin's method, and our own script averages over energy, so counts and shares are approximate.", "A shell's centre is the mean energy of the middle 80% of its filled states, over all its element's atoms, and its marks are the means around their 10% and 90% points. Its count includes its share of the bonds, so a formally empty shell has one too.", "Energies are from the valence-band top, and states are counted down to −12 eV. A shell may have gaps between its marks, so its centre is a mean and needn't be a level. Weight in a distant band can pull a mark far out, and the centre too.", "The shares of the highest filled and the lowest empty state are means over any states that are degenerate with them. Those within 0.3 eV can differ, since a flatter band nearby can outweigh that state.", "The rest of the states lies in shells that aren't named, such as most elements' outer s, or in no orbital, as between the atoms. Most metals' empty p shells aren't projected on, so their neighbours' counts and shares take in part of that weight.", "The remaining notes are on the crystal's structure and ground state.", "In a crystal of molecules, the gap in r²SCAN+rVV10 was typically 35 to 45% narrower than by G₀W₀ in our tests."], "caution": "Some of these results are doubtful; see the notes after them.", "structure": {"cell": {"a": 12.951, "b": 8.834, "c": 11.517, "beta": 100.59}, "sites": [["Fe", "4a", -0.0011, 0.2288, -0.0017], ["C", "4a", -0.0011, 0.0649, 0.6873], ["C", "4a", 0.0676, 0.1927, 0.1582], ["C", "4a", 0.1363, 0.0732, 0.33], ["C", "4a", 0.1799, 0.423, 0.1868], ["C", "4a", 0.1873, 0.2071, 0.3289], ["C", "4a", 0.2948, 0.0444, 0.0989], ["C", "4a", 0.3055, 0.2265, 0.6603], ["C", "4a", 0.3445, 0.1339, 0.0313], ["C", "4a", 0.4175, 0.1004, 0.5341], ["C", "4a", 0.4874, 0.0985, 0.9153], ["O", "4a", 0.1535, 0.3248, 0.8721], ["O", "4a", 0.377, 0.4748, 0.9118], ["N", "4a", 0.0635, 0.0664, 0.2258], ["N", "4a", 0.0879, 0.2908, 0.928], ["N", "4a", 0.1439, 0.279, 0.2247], ["N", "4a", 0.3403, 0.0971, 0.6004], ["N", "4a", 0.4189, 0.0443, 0.9927], ["N", "4a", 0.4244, 0.4155, 0.4539], ["H", "4a", -0.028, 0.2814, 0.3989], ["H", "4a", 0.0694, 0.417, 0.4561], ["H", "4a", 0.0268, 0.1207, 0.6142], ["H", "4a", 0.1137, 0.5006, 0.1651], ["H", "4a", 0.1437, -0.016, 0.3948], ["H", "4a", 0.237, 0.4703, 0.2587], ["H", "4a", 0.2552, 0.2999, 0.5974], ["H", "4a", 0.2316, 0.0672, 0.145], ["H", "4a", 0.2518, 0.2557, 0.3901], ["H", "4a", 0.2155, 0.4072, 0.1087], ["H", "4a", 0.2614, 0.1871, 0.7264], ["H", "4a", 0.3331, 0.2506, 0.0047], ["H", "4a", 0.3731, 0.2914, 0.7034], ["H", "4a", 0.4728, 0.0361, 0.832], ["H", "4a", 0.4178, 0.4698, 0.1568], ["H", "4a", 0.5025, 0.3578, 0.2612]], "relaxed_in": "r²SCAN+rVV10", "starting_structure": "a measured one from the Crystallography Open Database"}, "values": {"filled_shells": {"Fe 3d": {"electrons_per_atom": 6.5, "centre_eV": -1.99, "lower_mark_eV": -6.1, "upper_mark_eV": -0.1}, "C 2p": {"electrons_per_atom": 2.9, "centre_eV": -6.43, "lower_mark_eV": -10.2, "upper_mark_eV": -2.5}, "O 2p": {"electrons_per_atom": 4.1, "centre_eV": -5.77, "lower_mark_eV": -8.2, "upper_mark_eV": -0.9}, "N 2p": {"electrons_per_atom": 3.0, "centre_eV": -6.62, "lower_mark_eV": -10.5, "upper_mark_eV": -2.0}, "H 1s": {"electrons_per_atom": 0.6, "centre_eV": -7.04, "lower_mark_eV": -10.5, "upper_mark_eV": -4.8}}, "shares_within_0.3_eV_of_the_valence_band_top_percent": {"Fe 3d": 52, "N 2p": 18, "C 2p": 15, "O 2p": 6, "H 1s": 2, "the rest": 8}, "shares_within_0.3_eV_of_the_conduction_band_bottom_percent": {"N 2p": 43, "Fe 3d": 28, "O 2p": 21, "C 2p": 2, "H 1s": 1, "the rest": 5}, "shares_of_the_highest_filled_state_percent": {"Fe 3d": 53, "N 2p": 17, "C 2p": 13, "O 2p": 7, "H 1s": 2, "the rest": 8}, "shares_of_the_lowest_empty_state_percent": {"N 2p": 41, "Fe 3d": 25, "O 2p": 21, "C 2p": 3, "H 1s": 2, "the rest": 8}}, "ground_state": {"method": "r²SCAN+rVV10", "program": "our DFT code", "energy_above_hull_meV_per_atom": 307, "magnetic_order": "none"}, "notes_on_the_results": {"notes": ["What a shell has below the lowest energy that is counted, as in the 2s bands of N, O and F, is left out, so its count can be short. That limit may run through a band here, so the marks and centres of C 2p, N 2p and H 1s may depend on it.", "The remaining notes are on the crystal's structure and ground state.", "Its volume ends 5% smaller than in the measured structure from which it began. The calculation leaves out thermal and zero-point expansion."]}, "run_times": {"this_property": ["Our DFT code, r²SCAN+rVV10 single point with density of states (70 atoms, 48 k-points, 320-point k-mesh for the density of states): 5.5 min on 16 vCPUs (Intel Xeon)."]}}